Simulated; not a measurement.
{"formula": "V3Fe4Al", "space_group": "Pmmm", "property": "electric field gradients and quadrupole couplings", "method": {"name": "r²SCAN", "program": "dft", "known_error": "In our tests on 74 crystals, none a known magnet or with a U, 83 quadrupole couplings lay typically 10% from the measured ones, but small ones can be far off, and in four salts with nearly degenerate d orbitals Fe's Mössbauer splittings were mostly 1.6 to 3 times too large."}, "notes": ["The gradients are for atoms at rest. Vzz is the tensor's principal value of largest size. A coupling is the size of eQVzz/h, for the isotope's tabulated quadrupole moment Q (Stone, IAEA, INDC(NDS)-0833, 2021). A site's number counts its element's sites in the structure's order.", "The gradients are those of the magnetic state, whose order, uneven filling of the orbitals or slight distortion can give a site a gradient or an asymmetry that the structure's symmetry forbids. Where it makes a site's atoms differ, the largest is given. An NQR line leaves out the hyperfine field of that order, which would split it.", "The remaining notes are on the crystal's structure and ground state.", "r²SCAN puts the magnetic metals Cr, Fe and Co too low in energy beside many of their compounds, so one that has been made can seem unstable, most of all where that element is among its competing phases.", "r²SCAN can give a metal moments that are too large, or that the real one lacks, and can choose the wrong order."], "caution": "Some of these results are doubtful; see the notes after them.", "structure": {"cell": {"a": 2.934, "b": 4.148, "c": 8.233}, "sites": [["V", "1a", 0, 0, 0], ["V", "2r", 0, 0.5, 0.2548], ["Fe", "1f", 0.5, 0.5, 0], ["Fe", "1h", 0.5, 0.5, 0.5], ["Fe", "2s", 0.5, 0, 0.2426], ["Al", "1c", 0, 0, 0.5]], "relaxed_in": "r²SCAN", "starting_structure": "a calculated one from the Alexandria database"}, "values": {"sites": {"V1": {"Vzz_1e21_V_per_m2": 1.04, "asymmetry": 0.15, "isotope": "51V", "quadrupole_coupling_size_MHz": 1.31, "highest_NQR_line_MHz": 0.281}, "V2": {"Vzz_1e21_V_per_m2": -0.16, "asymmetry": 0.9, "isotope": "51V", "quadrupole_coupling_size_MHz": 0.205, "highest_NQR_line_MHz": 0.04}, "Fe1": {"Vzz_1e21_V_per_m2": 0.73, "asymmetry": 0.1}, "Fe2": {"Vzz_1e21_V_per_m2": 2.37, "asymmetry": 0.06}, "Fe3": {"Vzz_1e21_V_per_m2": -1.32, "asymmetry": 0.27}, "Al": {"Vzz_1e21_V_per_m2": 1.4, "asymmetry": 0.46, "Vzz_axis": "along a", "isotope": "27Al", "quadrupole_coupling_size_MHz": 4.95, "highest_NQR_line_MHz": 1.43}}}, "ground_state": {"method": "r²SCAN", "program": "dft", "energy_above_hull_meV_per_atom": 93, "magnetic_order": "ferrimagnetic", "kind_of_order_is_decided_in_this_method": false}, "notes_on_the_results": {"notes": ["By Löwdin's projections, Al's p orbital along the axis of Vzz holds 0.81 electrons, and the two across it 1.01 each on average. These counts move charge from anions to cations, so they compare only between sites with like neighbours, and to about 0.03 electron. In our tests such counts followed large changes of a gradient, but not always those of about 10%.", "At V1, V2, Fe1, Fe2 and Fe3, a coarser mesh of k-points may change the gradient by up to a quarter, or by 0.04 × 10²¹ V/m² where it is small.", "Where the asymmetry is near 1, Vzz's sign and axis say little.", "The remaining notes are on the crystal's structure and ground state.", "The magnetic order is undecided, since the lowest states are too close to rank with confidence."]}, "run_times": {"this_property": ["r²SCAN single point with electric field gradients, 2 runs (8 atoms, spin-polarised): 52 s (1,872 k-points) and 88 s (3,724 k-points) on 16 vCPUs (AMD EPYC).", "r²SCAN single point (8 atoms, 864 k-points, spin-polarised): 41 s on 16 vCPUs (AMD EPYC).", "Together these used 48 vCPU-minutes."]}}